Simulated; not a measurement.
{"material": "amorphous SiO₂/largely crystalline HfO₂ with an oxide layer of 50% Mg and 50% Zr", "family": "dipole layers between amorphous silica and largely crystalline hafnia", "design": {"dopant": "Zr", "codopant": "Mg", "share": 50}, "added_cations_1e14_per_cm2": {"Mg": 3.63, "Zr": 3.63}, "method": "Learned potentials made this structure. NEP89 quenched the two films, and PET-MAD relaxed them, and then, with every mass set to 25 u, melted the middle of the stack at 5000 K, held it at 3200 K for 4.5 ps, cooled it to 1400 K in 9 ps and then to 100 K, and relaxed it. r²SCAN at 500 eV (PAW, Γ point, dipole correction) then relaxed it for up to 12 steps, towards 0.12 eV/Å. Atoms tagged 0 stayed where the potentials put them, and those tagged 2 moved as one body. The undoped stacks' and crystalline oxides' values were calculated beforehand in the DFT code, with the same PAW files. A threshold shift is the vacuum step of a blank, which is the same stack with a layer of HfO₂, less this stack's.", "check_against_measurements": "This method missed its check: for six elements, differences between mean shifts were 0.32 V off, where 0.25 was allowed and predicting no change gives 0.44. That supports a large change's direction, and not its size. The other quantities are unchecked. No measured shift was compared for Zr.", "limits": "There is no silicon channel, gate metal or fixed charge, and the layer was put at the interface by hand. The potentials have no explicit long-range electrostatics. PET-MAD's energies favour large dipoles more than r²SCAN's do, so it probably exaggerates differences between layers. The slab's free faces can set its gap. The melt's height is fixed by an assumed volume for each oxide, which the added thickness mostly repeats.", "note": "This is one small glass. Its step scatters from glass to glass by 0.6 to 1.2 V, depending on the layer, so only the mean of many is a prediction. A state's shares are as the DFT code divides it among the atoms, and another division would give other shares.", "zero_of_the_shifts": "The blank only adds HfO₂ to HfO₂, which should shift nothing, yet its vacuum step lies 0.26 ± 0.05 V from that of the stack with no layer, for an unknown cause. So the zero of these shifts is unsure by about that much, and those from the blank were mostly more negative than the measured ones. This layer's mean shift is negative from the blank and positive from the stack with no layer, so the calculation doesn't show which way it moves a threshold.", "threshold_shift_of_all_cells_V": {"mean": -0.186, "standard_error": 0.068, "cells": 127, "mean_from_the_stack_with_no_layer": 0.075}, "r2SCAN": {"vacuum_step_hafnia_less_silica_eV": -1.515, "slab_gap_eV": 3.755, "highest_filled_state_shares": {"O": 0.94, "Si": 0.04, "Hf": 0.0, "Zr": 0.0, "Mg": 0.01}, "lowest_empty_state_shares": {"O": 0.29, "Si": 0.01, "Hf": 0.06, "Zr": 0.63, "Mg": 0.0}, "threshold_shift_V": -0.165, "largest_force_left_eV_per_angstrom": 0.144, "dopants": {"Mg": {"effective_coordination_number": 4.04, "oxygen_bond_angstrom": 2.008, "share_of_its_oxygens_on_Si": 0.56, "share_of_its_oxygens_on_Hf": 0.62}, "Zr": {"effective_coordination_number": 4.73, "oxygen_bond_angstrom": 2.056, "share_of_its_oxygens_on_Si": 0.56, "share_of_its_oxygens_on_Hf": 0.56}}, "Si_O_Si_bridges": 40, "oxygens_on_one_Si": 16, "O_O_bonds": 0}, "structure_from_the_learned_potentials": {"cell_angstrom": [10.5, 10.5, 29.0], "elements": "O O Si O O Si O Si Si O O O Si O O O O O O O O O O Si O O O O O Si Si O Si Si O O O O Si O O O O Si Si O Si Si Si O O Si Si O Si O O O Si O O O Si O Si O O Si O O O Si O O Hf O O O Hf O Hf O O O O O O Hf O O Hf O O O O O Hf O Hf O Hf O Hf O Hf Hf O Hf Hf Hf O Hf O O Hf O O Hf O Hf O Hf O O O O O O O O Hf Hf O Hf O O O O Hf O Hf O O O Zr O Mg O O O Mg Mg O Zr O Mg O O O O O O Zr Zr", "tags": "10111001000001111011110001100110010111100010001010000010110100100001101012122121121112211211112112221122221222212121212211221221111211122221121211111111111111111111", "positions_angstrom": [[3.21, 4.561, 11.315], [4.267, 9.809, 9.015], [4.799, 1.78, 14.488], [10.376, 1.492, 16.212], [4.311, 2.94, 13.417], [1.011, 0.326, 6.967], [6.202, 9.382, 7.094], [8.747, 0.343, 12.142], [4.406, 6.244, 7.436], [1.91, 1.123, 5.866], [3.037, 5.492, 7.827], [6.726, 3.792, 5.406], [10.164, 8.204, 6.855], [1.018, 6.198, 10.484], [9.529, 2.821, 13.628], [6.409, 1.872, 14.783], [8.732, 4.021, 11.404], [7.624, 4.59, 7.825], [2.311, 8.425, 10.078], [8.518, 6.288, 17.727], [4.651, 0.194, 13.947], [2.322, 0.472, 10.754], [8.337, 10.475, 8.085], [10.288, 6.881, 9.396], [7.386, 8.302, 9.133], [1.626, 3.854, 9.455], [8.11, 9.516, 11.425], [5.408, 3.419, 7.688], [9.9, 5.67, 8.39], [1.483, 0.266, 12.154], [8.07, 9.244, 16.254], [10.489, 1.35, 7.673], [3.357, 1.663, 6.393], [1.657, 4.651, 10.825], [8.288, 2.269, 6.753], [0.754, 4.013, 11.985], [4.872, 7.726, 13.489], [5.368, 5.244, 12.583], [7.845, 8.099, 10.692], [9.252, 4.658, 5.903], [2.946, 2.609, 7.674], [0.332, 9.541, 6.242], [6.837, 7.266, 11.67], [2.288, 4.052, 8.002], [7.985, 3.82, 6.434], [8.599, 2.178, 9.389], [7.89, 2.873, 10.642], [4.647, 9.438, 7.474], [2.694, 9.863, 9.559], [0.233, 6.815, 6.22], [1.908, 10.267, 8.192], [6.268, 4.406, 8.678], [8.918, 1.454, 7.991], [4.84, 5.424, 6.07], [3.975, 4.428, 12.78], [10.433, 8.205, 8.469], [1.735, 1.332, 13.363], [6.554, 3.664, 10.095], [7.622, 9.087, 7.748], [9.237, 7.245, 10.575], [4.16, 0.255, 6.62], [5.475, 5.844, 8.645], [9.778, 4.08, 12.647], [4.175, 7.852, 7.226], [10.364, 5.351, 6.858], [8.543, 8.26, 6.695], [1.026, 4.237, 7.001], [6.023, 6.681, 12.967], [8.19, 0.37, 16.265], [4.233, 2.712, 5.476], [7.785, 1.592, 11.634], [5.255, 3.833, 6.092], [5.458, 7.82, 19.929], [6.618, 0.893, 23.533], [7.076, 2.661, 19.46], [6.622, 4.393, 23.543], [1.367, 0.891, 23.534], [8.118, 9.179, 17.884], [2.663, 9.634, 23.165], [1.94, 9.94, 15.528], [6.94, 6.22, 19.431], [9.389, 2.641, 21.774], [5.419, 1.006, 19.894], [2.931, 5.232, 13.679], [5.303, 9.645, 18.066], [9.06, 7.893, 23.586], [6.667, 6.14, 21.582], [4.172, 7.859, 18.2], [5.662, 4.4, 19.846], [6.663, 9.643, 21.576], [1.767, 6.393, 19.515], [7.945, 7.858, 19.935], [3.547, 5.815, 18.957], [6.753, 8.824, 15.481], [6.668, 2.65, 21.58], [4.055, 5.153, 16.261], [9.443, 4.513, 17.948], [1.415, 6.137, 21.582], [2.665, 2.637, 23.167], [6.619, 7.894, 23.535], [6.731, 9.52, 19.493], [0.5, 4.907, 19.084], [7.915, 9.64, 23.16], [4.135, 9.636, 21.774], [0.001, 0.891, 22.06], [7.916, 2.639, 23.164], [9.305, 8.293, 15.679], [7.916, 6.14, 23.167], [2.664, 6.135, 23.169], [0.0, 7.89, 22.061], [3.809, 7.887, 23.592], [4.375, 1.151, 18.112], [3.813, 4.386, 23.594], [8.157, 4.481, 19.526], [5.25, 7.888, 22.064], [0.305, 7.854, 19.922], [4.138, 6.138, 21.781], [9.449, 0.661, 18.126], [1.367, 7.887, 23.537], [0.004, 4.39, 22.064], [0.134, 0.703, 19.781], [1.463, 9.648, 19.461], [9.06, 0.888, 23.585], [9.387, 9.641, 21.768], [5.94, 2.696, 17.819], [3.808, 0.882, 23.587], [1.418, 2.647, 21.58], [1.57, 3.595, 15.588], [0.171, 9.407, 17.807], [2.749, 0.069, 18.323], [3.41, 8.946, 14.411], [5.254, 4.39, 22.068], [5.798, 6.517, 17.726], [4.534, 4.321, 18.045], [8.64, 4.154, 15.914], [4.14, 2.64, 21.78], [1.414, 9.638, 21.578], [9.063, 4.388, 23.587], [5.249, 0.888, 22.062], [2.872, 8.194, 19.753], [0.892, 8.285, 16.16], [1.371, 4.39, 23.542], [8.798, 2.581, 18.051], [9.388, 6.14, 21.778], [2.243, 5.447, 15.511], [9.614, 5.471, 13.467], [5.678, 7.08, 15.745], [1.951, 7.453, 14.622], [3.359, 2.838, 18.396], [7.915, 0.729, 19.469], [6.584, 10.337, 14.243], [9.364, 7.868, 18.636], [0.206, 6.092, 16.107], [8.566, 2.122, 15.209], [1.989, 9.308, 12.75], [1.845, 7.682, 11.693], [10.352, 0.33, 11.821], [6.961, 6.393, 14.314], [3.846, 1.722, 15.838], [4.114, 8.195, 16.129], [8.417, 0.296, 13.722], [1.992, 7.302, 17.52], [8.891, 6.031, 15.208], [1.703, 1.647, 15.325]]}, "structure_after_r2SCAN": {"cell_angstrom": [10.5, 10.5, 29.0], "elements": "O O Si O O Si O Si Si O O O Si O O O O O O O O O O Si O O O O O Si Si O Si Si O O O O Si O O O O Si Si O Si Si Si O O Si Si O Si O O O Si O O O Si O Si O O Si O O O Si O O Hf O O O Hf O Hf O O O O O O Hf O O Hf O O O O O Hf O Hf O Hf O Hf O Hf Hf O Hf Hf Hf O Hf O O Hf O O Hf O Hf O Hf O O O O O O O O Hf Hf O Hf O O O O Hf O Hf O O O Zr O Mg O O O Mg Mg O Zr O Mg O O O O O O Zr Zr", "tags": "10111001000001111011110001100110010111100010001010000010110100100001101012122121121112211211112112221122221222212121212211221221111211122221121211111111111111111111", "positions_angstrom": [[3.248, 4.734, 11.07], [4.267, 9.809, 9.015], [4.702, 2.343, 14.28], [10.302, 2.214, 16.104], [4.165, 3.584, 13.359], [1.011, 0.326, 6.967], [6.202, 9.382, 7.094], [8.843, 0.54, 12.038], [4.406, 6.244, 7.436], [1.91, 1.123, 5.866], [3.037, 5.492, 7.827], [6.726, 3.792, 5.406], [10.164, 8.204, 6.855], [1.062, 6.311, 10.338], [9.475, 3.191, 13.555], [6.334, 2.427, 14.511], [8.772, 4.161, 11.249], [7.624, 4.59, 7.825], [2.338, 8.582, 10.278], [8.334, 6.864, 17.387], [4.561, 0.81, 13.636], [2.382, 0.737, 10.571], [8.337, 10.475, 8.085], [10.288, 6.881, 9.396], [7.386, 8.302, 9.133], [1.584, 3.862, 9.44], [8.36, 9.716, 11.218], [5.408, 3.419, 7.688], [9.9, 5.67, 8.39], [1.523, 0.664, 11.953], [7.85, 9.854, 15.882], [10.489, 1.35, 7.673], [3.357, 1.663, 6.393], [1.656, 4.81, 10.71], [8.288, 2.269, 6.753], [0.769, 4.299, 11.95], [4.726, 8.238, 13.314], [5.304, 5.754, 12.427], [7.947, 8.263, 10.647], [9.252, 4.658, 5.903], [2.946, 2.609, 7.674], [0.332, 9.541, 6.242], [6.841, 7.702, 11.677], [2.288, 4.052, 8.002], [7.985, 3.82, 6.434], [8.599, 2.178, 9.389], [7.906, 2.965, 10.595], [4.647, 9.438, 7.474], [2.707, 9.939, 9.569], [0.233, 6.815, 6.22], [1.908, 10.267, 8.192], [6.268, 4.406, 8.678], [8.918, 1.454, 7.991], [4.84, 5.424, 6.07], [3.901, 4.968, 12.532], [10.433, 8.205, 8.469], [1.769, 1.793, 13.108], [6.531, 3.695, 10.102], [7.622, 9.087, 7.748], [9.224, 7.255, 10.569], [4.16, 0.255, 6.62], [5.475, 5.844, 8.645], [9.761, 4.404, 12.519], [4.175, 7.852, 7.226], [10.364, 5.351, 6.858], [8.543, 8.26, 6.695], [1.026, 4.237, 7.001], [5.906, 7.189, 12.881], [8.136, 0.949, 16.097], [4.233, 2.712, 5.476], [7.727, 1.734, 11.641], [5.255, 3.833, 6.092], [5.221, 8.433, 19.61], [6.351, 1.538, 23.207], [6.764, 3.238, 19.138], [6.354, 5.038, 23.217], [1.1, 1.536, 23.208], [7.607, 9.539, 17.453], [2.396, 10.279, 22.839], [1.775, 10.533, 15.288], [6.683, 6.843, 19.145], [9.121, 3.286, 21.448], [5.191, 1.709, 19.561], [2.786, 6.023, 13.105], [4.987, 10.297, 17.815], [8.793, 8.538, 23.26], [6.399, 6.785, 21.256], [3.893, 8.487, 17.975], [5.359, 5.039, 19.514], [6.396, 10.288, 21.25], [1.477, 7.026, 19.241], [7.714, 8.473, 19.641], [3.205, 6.449, 18.53], [6.536, 9.562, 15.031], [6.4, 3.294, 21.254], [3.787, 5.704, 15.868], [9.18, 5.113, 17.762], [1.148, 6.782, 21.256], [2.398, 3.282, 22.841], [6.352, 8.539, 23.209], [6.501, 10.128, 19.143], [0.224, 5.492, 18.907], [7.647, 10.285, 22.834], [3.868, 10.281, 21.448], [-0.266, 1.536, 21.734], [7.648, 3.284, 22.838], [9.087, 8.829, 15.391], [7.648, 6.785, 22.841], [2.397, 6.78, 22.843], [-0.267, 8.535, 21.735], [3.541, 8.532, 23.266], [4.082, 1.784, 17.806], [3.546, 5.03, 23.268], [7.865, 5.08, 19.262], [4.982, 8.532, 21.738], [0.002, 8.465, 19.59], [3.87, 6.782, 21.455], [9.346, 1.375, 17.882], [1.1, 8.532, 23.211], [-0.263, 5.035, 21.738], [-0.031, 1.333, 19.511], [1.217, 10.184, 19.132], [8.792, 1.532, 23.259], [9.119, 10.286, 21.442], [5.661, 3.337, 17.479], [3.54, 1.527, 23.261], [1.15, 3.292, 21.254], [1.455, 4.172, 14.952], [-0.206, 10.053, 17.497], [2.457, 0.711, 18.032], [3.339, 9.614, 14.223], [4.987, 5.034, 21.742], [5.528, 7.082, 17.45], [4.275, 4.963, 17.697], [8.541, 4.757, 15.694], [3.873, 3.285, 21.454], [1.146, 10.283, 21.252], [8.796, 5.033, 23.262], [4.982, 1.532, 21.736], [2.639, 8.788, 19.6], [0.676, 8.924, 15.861], [1.103, 5.035, 23.216], [8.46, 3.208, 17.694], [9.12, 6.785, 21.452], [2.067, 6.029, 15.03], [9.5, 5.837, 13.258], [5.574, 7.821, 15.559], [1.82, 8.048, 14.359], [3.062, 3.492, 18.005], [7.699, 1.308, 19.094], [6.528, 10.985, 13.684], [9.064, 8.514, 18.268], [0.157, 6.716, 15.822], [8.422, 2.757, 15.144], [2.017, 9.762, 12.632], [2.11, 7.828, 11.989], [10.403, 0.738, 11.653], [6.817, 6.93, 14.245], [3.714, 2.209, 15.6], [3.907, 8.763, 15.924], [8.492, 0.472, 13.601], [1.685, 8.248, 17.413], [8.799, 6.603, 14.958], [1.55, 2.223, 15.033]]}, "run_times": ["melt and quench of 2 cells with the learned potential PET-MAD, 64 runs (164 atoms): 2,145 to 4,724 s each on 4 vCPUs (AMD EPYC, Intel Xeon).", "r²SCAN relaxation, 127 runs (164 atoms): 98 to 1,416 s each on 16 vCPUs (AMD EPYC, Intel Xeon).", "HSE06 single point, 4 runs (164 atoms): 370 to 740 s each on 16 vCPUs (AMD EPYC, Intel Xeon)."]}